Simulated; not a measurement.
{"formula": "Ca2MnWO6", "space_group": "P2_1/c", "property": "surface energy and band edges", "of": {"face": "(0 0 1)", "termination": "half a plane of Ca, with O at 0.09 Å, O at 1.47 Å, O at 1.55 Å, MnW at 1.93 Å, O at 2.30 Å, O at 2.38 Å, O at 3.76 Å, 2 Ca at 3.87 Å and O at 3.99 Å beneath it as cut"}, "method": {"name": "r²SCAN+U (U = 1.7 eV on Mn and 3 eV on W) on a slab, with HSE06 for the band edges that are marked so", "program": "dft", "known_error": "Magnets with a gap are untested, and on ten faces of other crystals ionisation energies were on average 0.8 eV too low in r²SCAN and 0.4 eV off in HSE06, and up to 1.7 and 1.1 too low. No slab in those tests had a U."}, "notes": ["The slab was started in the crystal's magnetic order, and no other was tried at the face.", "The moments are sizes, for each element's outermost atoms, however deep those lie. Each is within a sphere whose radius is about 0.4 of its atom's shortest bond, so a change in that bond at the face changes the value by that alone.", "The cut leaves half of one plane on each side, and a face that ends in a whole plane can have very different values.", "The cut breaks 25.9 Ca–O (2.35 to 2.81 Å) and 6.5 Mn–O (2.16 Å) bonds per nm², for the two new faces together.", "With a U, the d or f electrons at a face may have several states, and no other was sought.", "The slab is bare and stoichiometric. A learned potential (PET-OMat) chose its cut and starting positions, from which r²SCAN+U relaxed it, with its middle held. A reconstruction may have been missed.", "The values leave out spin–orbit coupling.", "The remaining notes are on the crystal's structure and ground state.", "In our tests on oxides of divalent Mn or Ni, the gap in r²SCAN with a U was mostly too narrow, by up to 1.8 eV.", "r²SCAN+U can choose the wrong magnetic order, or give one to a crystal that really has none."], "caution": "The crystal's structure or ground state is in some doubt; see the notes after the results.", "values": {"surface_energy_J_per_m2": 1.3, "ionisation_energy_eV": 3.28, "electron_affinity_eV": 1.01, "ionisation_energy_hse06_eV": 3.83, "electron_affinity_hse06_eV": 0.76, "gap_at_face_eV": 2.27, "tensile_surface_stress_averaged_over_directions_N_per_m": 0.7, "outer_atoms_move_out_from_slab_middle_A": {"Ca": -0.34}, "moment_within_spheres_of_topmost_atoms_μB": {"Mn": 4.02}, "their_moment_within_spheres_in_the_crystal_μB": {"Mn": 4.2}}, "structure": {"cell": {"a": 5.446, "b": 5.668, "c": 9.487, "beta": 124.69}, "sites": [["Ca", "4e", 0.2319, 0.0572, 0.7468], ["Mn", "2a", 0, 0, 0], ["W", "2d", 0.5, 0, 0.5], ["O", "4e", 0.1656, 0.1862, 0.4521], ["O", "4e", 0.2611, 0.7186, 0.4415], ["O", "4e", 0.3673, 0.0386, 0.2651]], "relaxed_in": "r²SCAN+U (U = 1.7 eV on Mn and 3 eV on W)", "starting_structure": "a calculated one from the Materials Project", "slab": {"atoms": 120, "thickness_A": 23.4, "surface_cell": {"a": 5.67, "b": 10.89, "gamma": 90.0}}}, "ground_state": {"method": "r²SCAN+U", "program": "dft", "energy_above_hull_meV_per_atom": 0, "magnetic_order": "antiferromagnetic"}, "notes_on_the_results": {"notes": ["Another cut of this face gives 1.27 J/m², as the mean of its two sides.", "The remaining notes are on the crystal's structure and ground state.", "Learned potentials relaxed some other structures of this formula and put them higher, and DFT didn't calculate them, so one may still be lower."]}, "run_times": {"this_property": ["The learned potential PET-OMat, first guess at the structure, which DFT may not use (40 atoms): 15 s on 4 vCPUs (AMD EPYC).", "The learned potential PET-OMat, screening and relaxations of candidate slabs, 4 runs: from 1.9 min (at most 96 atoms, 1 face) to 12 min (at most 200 atoms, 9 faces) on 16 vCPUs (AMD EPYC), summing to 23 min.", "r²SCAN+U relaxation in a fixed cell, 2 runs (80 atoms, spin-polarised, cell with vacuum, 8 steps): 1.8 min (4 k-points) and 2.2 min (6 k-points) on 16 vCPUs.", "r²SCAN+U single point, 4 runs (spin-polarised): from 54 s (40 atoms, 32 k-points) to 5.4 min (80 atoms, 9 k-points, cell with vacuum) on 4 vCPUs, summing to 9.1 min.", "r²SCAN+U single point (80 atoms, 8 k-points, spin-polarised, cell with vacuum): 2.5 min on 16 vCPUs (Intel Xeon).", "r²SCAN+U relaxation in a fixed cell, 6 runs (spin-polarised, cell with vacuum): from 96 s (80 atoms, 6 k-points, 6 steps) to 3.5 min (120 atoms, 6 k-points, 7 steps) on 16 vCPUs (AMD EPYC), summing to 16 min.", "r²SCAN+U single point, 11 runs (spin-polarised, cell with vacuum): from 33 s (80 atoms, 4 k-points) to 2.9 min (120 atoms, 9 k-points) on 16 vCPUs (AMD EPYC), summing to 19 min.", "r²SCAN+U single point with band energies, 5 runs (spin-polarised): from 15 s (40 atoms, 18 k-points, bands at 1 k-point) to 8.0 min (120 atoms, 9 k-points, bands at 14 k-points, cell with vacuum) on 16 vCPUs (AMD EPYC), summing to 30 min.", "HSE06 single point with band energies (40 atoms, 18 k-points, bands at 6 k-points, spin-polarised): 2.1 min on 32 vCPUs (AMD EPYC).", "HSE06 single point, 4 runs (80 atoms, spin-polarised, cell with vacuum): from 5.0 min (4 k-points) to 7.1 min (6 k-points) on 16 vCPUs (AMD EPYC), summing to 24 min.", "Together these used 33 vCPU-hours.", "These runs were for 4 cuts of its faces together."]}}